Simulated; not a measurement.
{"series": "Ions by the loss of PF3 from MH(PF3)4, in the gas", "what_changes": "the central atom, M", "about": "These values are gathered from the members' own records, and the series may have further members that aren't given here. A pair of members is compared in the methods that have both. The methods disagree on it if two put it in opposite orders, each by more than any stated margin, and it's otherwise too close to tell if one is within that margin. Signs are counted likewise. A percentage is null where the mean size is within the margin. Agreement between methods doesn't show that they're right.", "quantities": [{"quantity": "the threshold at 0 K of dissociative attachment, with the electron on what is lost, in eV", "methods_and_checks": ["A threshold is the least energy that an electron has to bring for the parts at rest, with no barrier or resonance calculated, and a negative one means that the step gives out energy. Single points in PySCF, in a triple-zeta basis with diffuse functions (quadruple zeta for CCSD(T)), on ωB97X-D3(BJ) structures, with a shared spin–orbit shift and, unless the value is vertical, zero-point energy. A member may never have been made. Each ion has the lowest form that any start reached. Other isomers weren't searched for, and may lie lower. Thresholds of attachment aren't checked against measurements."], "members": [{"member": "e⁻ + RuH(PF3)4 → RuH(PF3)3 + PF3⁻", "ωB97M-V": 2.1, "PBE0-D3(BJ)": 2.1, "r²SCAN-D4": 2.07, "B2GP-PLYP-D3(BJ)": 2.36}, {"member": "e⁻ + RhH(PF3)4 → RhH(PF3)3 + PF3⁻", "ωB97M-V": 1.66, "PBE0-D3(BJ)": 1.62, "r²SCAN-D4": 1.65, "B2GP-PLYP-D3(BJ)": 1.88}, {"member": "e⁻ + IrH(PF3)4 → IrH(PF3)3 + PF3⁻", "ωB97M-V": 2.22, "PBE0-D3(BJ)": 2.16, "r²SCAN-D4": 2.12, "B2GP-PLYP-D3(BJ)": 2.29}], "agreement": {"margin": 0.05, "all methods": {"on_each_member's_sign": {"agree": 3, "disagree": 0}, "on_each_pair's_order": {"agree": 2, "disagree": 1}}, "PBE0-D3(BJ) against ωB97M-V": {"on_each_member's_sign": {"agree": 3, "disagree": 0}, "on_each_pair's_order": {"agree": 3, "disagree": 0}, "mean_difference": -0.0333, "mean_absolute_difference_as_percent_of_the_mean_size": 1.7, "mean_absolute_difference_in_changes_between_members_as_percent_of_their_mean_size": 10.7}, "r²SCAN-D4 against ωB97M-V": {"on_each_member's_sign": {"agree": 3, "disagree": 0}, "on_each_pair's_order": {"agree": 2, "disagree": 0, "too_close_to_tell": 1}, "mean_difference": -0.0467, "mean_absolute_difference_as_percent_of_the_mean_size": 2.3, "mean_absolute_difference_in_changes_between_members_as_percent_of_their_mean_size": 16.1}, "B2GP-PLYP-D3(BJ) against ωB97M-V": {"on_each_member's_sign": {"agree": 3, "disagree": 0}, "on_each_pair's_order": {"agree": 2, "disagree": 1}, "mean_difference": 0.183, "mean_absolute_difference_as_percent_of_the_mean_size": 9.2, "mean_absolute_difference_in_changes_between_members_as_percent_of_their_mean_size": 33.9}}}, {"quantity": "the threshold at 0 K of dissociative ionisation, in eV", "methods_and_checks": ["A threshold is the least energy that an electron has to bring for the parts at rest, with no barrier or resonance calculated, and a negative one means that the step gives out energy. Single points in PySCF, in a triple-zeta basis with diffuse functions (quadruple zeta for CCSD(T)), on ωB97X-D3(BJ) structures, with a shared spin–orbit shift and, unless the value is vertical, zero-point energy. A member may never have been made. Each ion has the lowest form that any start reached. Other isomers weren't searched for, and may lie lower. The check that follows covers only the members that are marked as within it. On 16 measured thresholds of dissociative ionisation (of halomethanes, three hydrides and three carbonyls), ωB97M-V is off by a mean of 0.25 eV (2.1%), which passes the limit of 3% that was set beforehand, as do its trends."], "members": [{"member": "e⁻ + RuH(PF3)4 → RuH(PF3)3⁺ + PF3 + 2 e⁻", "ωB97M-V": 8.95, "PBE0-D3(BJ)": 9.13, "r²SCAN-D4": 9.14, "B2GP-PLYP-D3(BJ)": 9.29}, {"member": "e⁻ + RhH(PF3)4 → RhH(PF3)3⁺ + PF3 + 2 e⁻", "ωB97M-V": 9.61, "PBE0-D3(BJ)": 9.71, "r²SCAN-D4": 9.84, "B2GP-PLYP-D3(BJ)": 10.17}, {"member": "e⁻ + IrH(PF3)4 → IrH(PF3)3⁺ + PF3 + 2 e⁻", "ωB97M-V": 10.11, "PBE0-D3(BJ)": 10.25, "r²SCAN-D4": 10.3, "B2GP-PLYP-D3(BJ)": 10.52}], "agreement": {"margin": 0.05, "all methods": {"on_each_member's_sign": {"agree": 3, "disagree": 0}, "on_each_pair's_order": {"agree": 3, "disagree": 0}}, "PBE0-D3(BJ) against ωB97M-V": {"on_each_member's_sign": {"agree": 3, "disagree": 0}, "on_each_pair's_order": {"agree": 3, "disagree": 0}, "mean_difference": 0.14, "mean_absolute_difference_as_percent_of_the_mean_size": 1.5, "mean_absolute_difference_in_changes_between_members_as_percent_of_their_mean_size": 6.9}, "r²SCAN-D4 against ωB97M-V": {"on_each_member's_sign": {"agree": 3, "disagree": 0}, "on_each_pair's_order": {"agree": 3, "disagree": 0}, "mean_difference": 0.203, "mean_absolute_difference_as_percent_of_the_mean_size": 2.1, "mean_absolute_difference_in_changes_between_members_as_percent_of_their_mean_size": 3.4}, "B2GP-PLYP-D3(BJ) against ωB97M-V": {"on_each_member's_sign": {"agree": 3, "disagree": 0}, "on_each_pair's_order": {"agree": 3, "disagree": 0}, "mean_difference": 0.437, "mean_absolute_difference_as_percent_of_the_mean_size": 4.6, "mean_absolute_difference_in_changes_between_members_as_percent_of_their_mean_size": 19.0}}}, {"quantity": "the threshold at 0 K of dissociative attachment, with the electron on what remains, in eV", "methods_and_checks": ["A threshold is the least energy that an electron has to bring for the parts at rest, with no barrier or resonance calculated, and a negative one means that the step gives out energy. Single points in PySCF, in a triple-zeta basis with diffuse functions (quadruple zeta for CCSD(T)), on ωB97X-D3(BJ) structures, with a shared spin–orbit shift and, unless the value is vertical, zero-point energy. A member may never have been made. Each ion has the lowest form that any start reached. Other isomers weren't searched for, and may lie lower. Thresholds of attachment aren't checked against measurements."], "members": [{"member": "e⁻ + RuH(PF3)4 → RuH(PF3)3⁻ + PF3", "ωB97M-V": -1.13, "PBE0-D3(BJ)": -0.95, "r²SCAN-D4": -0.97, "B2GP-PLYP-D3(BJ)": -1.18}, {"member": "e⁻ + RhH(PF3)4 → RhH(PF3)3⁻ + PF3", "ωB97M-V": -0.65, "PBE0-D3(BJ)": -0.57, "r²SCAN-D4": -0.63, "B2GP-PLYP-D3(BJ)": -0.53}, {"member": "e⁻ + IrH(PF3)4 → IrH(PF3)3⁻ + PF3", "ωB97M-V": -0.29, "PBE0-D3(BJ)": -0.23, "r²SCAN-D4": -0.31, "B2GP-PLYP-D3(BJ)": -0.19}], "agreement": {"margin": 0.05, "all methods": {"on_each_member's_sign": {"agree": 3, "disagree": 0}, "on_each_pair's_order": {"agree": 3, "disagree": 0}}, "PBE0-D3(BJ) against ωB97M-V": {"on_each_member's_sign": {"agree": 3, "disagree": 0}, "on_each_pair's_order": {"agree": 3, "disagree": 0}, "mean_difference": 0.107, "mean_absolute_difference_as_percent_of_the_mean_size": 15.5, "mean_absolute_difference_in_changes_between_members_as_percent_of_their_mean_size": 14.3}, "r²SCAN-D4 against ωB97M-V": {"on_each_member's_sign": {"agree": 3, "disagree": 0}, "on_each_pair's_order": {"agree": 3, "disagree": 0}, "mean_difference": 0.0533, "mean_absolute_difference_as_percent_of_the_mean_size": 9.7, "mean_absolute_difference_in_changes_between_members_as_percent_of_their_mean_size": 21.4}, "B2GP-PLYP-D3(BJ) against ωB97M-V": {"on_each_member's_sign": {"agree": 3, "disagree": 0}, "on_each_pair's_order": {"agree": 3, "disagree": 0}, "mean_difference": 0.0567, "mean_absolute_difference_as_percent_of_the_mean_size": 13.0, "mean_absolute_difference_in_changes_between_members_as_percent_of_their_mean_size": 20.2}}}]}